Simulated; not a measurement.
{"formula": "SrPt2CuGa", "space_group": "I-4m2", "property": "relaxed structure and formation energy", "method": {"name": "r²SCAN", "program": "our DFT code", "known_error": "On alloys and other crystals with few anions or none in our tests, it missed measured formation enthalpies by 0.05 eV per atom and volumes by 1.5% on average. Its competing phases and elements may have used any of our builds. Put on one zero, their energies agreed within 0.13 meV per atom in nine of ten, but about one magnetic run in fifty ended in another state."}, "notes": ["A learned potential took the relaxation's first steps, and DFT finished it. No distortion of lower symmetry was looked for, except any that an order of spins or orbitals brings, so the crystal may be unstable against one.", "The values with spin–orbit coupling rest on a further run, with no atom moved. All the others leave it out. In our tests on six compounds, our DFT code and VASP differed by 0.01 eV per atom on average in the coupling's effect on the formation energy.", "The hull is built from a list of measured and predicted phases of these elements, in the same method. Most of those were relaxed by a learned potential and then loosely by DFT, which in a few left the potential's cell as it was.", "In our tests the cohesive energies of 22 transition metals missed by 0.4 eV per atom on average, and a compound carries its elements' errors in proportion.", "The states at the Fermi level are averaged over about 0.1 eV.", "The formation energy is relative to fcc Sr (ferromagnetic in r²SCAN, unlike the real metal; the moments lower that metal by about 8 meV per Sr atom), fcc Pt, fcc Cu and α-Ga.", "Our list of phases has no other structure of this formula, so none was compared."], "values": {"formation_energy_eV_per_atom": -0.677, "energy_above_hull_meV_per_atom": 81, "cohesive_energy_eV_per_atom": 4.65, "band_gap_eV": 0.0, "states_at_fermi_level_per_eV_per_atom": 0.4, "unenhanced_sommerfeld_coefficient_mJ_per_K2_per_mol_of_atoms": 0.95, "density_g_per_cm3": 10.48, "volume_Å3_per_atom": 19.37, "magnetic_order": "none", "formation_energy_with_spin_orbit_eV_per_atom": -0.649, "band_gap_with_spin_orbit_eV": 0.0, "states_at_fermi_level_with_spin_orbit_per_eV_per_atom": 0.39, "dimensions_of_bonding": 3, "is_polar": false, "nearest_neighbours_Å": {"Pt–Cu": 2.54, "Pt–Ga": 2.54, "Sr–Pt": 3.26}, "neighbours": {"Sr": "8 Pt at 3.26 Å, 4 Cu at 3.45 Å and 4 Ga at 3.45 Å", "Pt": "2 Cu at 2.54 Å, 2 Ga at 2.54 Å, 1 Pt at 2.63 Å and 4 Sr at 3.26 Å", "Cu": "4 Pt at 2.54 Å, 4 Ga at 2.98 Å and 4 Sr at 3.45 Å [distorted cuboctahedron]", "Ga": "4 Pt at 2.54 Å, 4 Cu at 2.98 Å and 4 Sr at 3.45 Å [distorted cuboctahedron]"}, "lowest_mixture_of_other_formulas": [{"formula": "SrPt3Ga2", "space_group": "P6/mmm", "share_of_atoms": 0.48, "formation_energy_eV_per_atom": -0.947, "structure_is_by_analogy": true}, {"formula": "Sr2Pt2Ga", "space_group": "C2/c", "share_of_atoms": 0.2, "formation_energy_eV_per_atom": -0.946, "structure_is_by_analogy": true}, {"formula": "Cu", "share_of_atoms": 0.2}, {"formula": "SrPt2", "space_group": "Fd-3m", "share_of_atoms": 0.12, "formation_energy_eV_per_atom": -0.946, "structure_is_from": "the Materials Project"}], "energy_above_that_mixture_meV_per_atom": 81}, "structure": {"cell": {"a": 4.212, "c": 10.918}, "sites": [["Sr", "2a", 0, 0, 0], ["Pt", "4e", 0, 0, 0.3796], ["Cu", "2c", 0, 0.5, 0.25], ["Ga", "2d", 0, 0.5, 0.75]], "relaxed_in": "r²SCAN", "before_relaxation": {"source": "a calculated one from the Alexandria database", "space_group": "I-4m2", "cell": {"a": 4.226, "c": 11.171}, "sites": [["Sr", "2a", 0, 0, 0], ["Pt", "4e", 0, 0, 0.3809], ["Cu", "2c", 0, 0.5, 0.25], ["Ga", "2d", 0, 0.5, 0.75]]}}, "repeats": [{"of": "relaxation and ground state", "report": ["VASP relaxed SrPt₂CuGa again in r²SCAN, from our DFT code's structure but with its own starting spins, with VASP's own PAW files and energies of the elements. Our DFT code's values are in brackets.", "It has space group I-4m2, with a = 4.209 Å (4.212 Å), c = 10.925 Å (10.918 Å), and no atom shifted by more than 0.001 Å within the cell.", "Formation energy: −0.679 eV per atom (−0.677).", "Volume: 19.36 Å³ per atom (19.37).", "Gap: 0.00 eV (0.00)."], "run_times": {"this_calculation": ["The learned potential PET-OMat, finite-difference Hessian to precondition DFT's relaxation, 2 runs (5 atoms): 9 to 11 s each on 4 vCPUs (AMD EPYC)."]}}], "notes_on_the_results": {"notes": ["No lower state came from starting with parallel spins."]}, "run_times": {"relaxation_and_ground_state": ["The learned potential PET-MAD, first guess at the structure, which DFT may not use (5 atoms): 7 s on 4 vCPUs (AMD EPYC).", "Our DFT code, r²SCAN single point, 5 runs (5 atoms): from 13 s (400 k-points, light settings) to 28 s (400 k-points, spin-polarised, light settings) on 4 vCPUs (Intel Xeon), summing to 1.8 min.", "Our DFT code, r²SCAN relaxation (5 atoms, 400 k-points, 5 steps): 14 s on 4 vCPUs (Intel Xeon).", "Our DFT code, r²SCAN single point with band energies (5 atoms, 512 k-points, bands at 187 k-points): 33 s on 4 vCPUs (Intel Xeon).", "Our DFT code, r²SCAN single point with density of states (5 atoms, 243 k-points, 1,944-point k-mesh for the density of states): 24 s on 4 vCPUs (Intel Xeon).", "Our DFT code, r²SCAN+SOC single point with density of states (5 atoms, 243 k-points, 1,944-point k-mesh for the density of states): 13 s on 16 vCPUs (AMD EPYC).", "Together these used 16 vCPU-minutes."]}}